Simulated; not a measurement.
{"material": "amorphous Ti₀.₇B₀.₃O₁.₅₉N₀.₁₈ on GaN", "family": "amorphous insulators on GaN and silicon carbide", "design": {"channel": "GaN", "host": "Ti", "guest": "B", "share": 0.3, "nitrogen": 0.1}, "what": "one cell of amorphous Ti₀.₇B₀.₃O₁.₅₉N₀.₁₈", "formula": "Ti28B12N6O65", "method": "Quenched from the melt with the learned potential PET-MAD, which also gave the vibrations, and relaxed with its cell in r²SCAN (our DFT code). The gap with vibrations is from one snapshot, so its difference from the gap at rest is noisy. A gap is at Γ. It passes over one filled level for every 20 anions, and up to as many empty ones that are spread over fewer than ten atoms. The optical permittivity is from r²SCAN in VASP.", "check_against_measurements": {"summary": "Barriers for holes were compared with 18 photoemission values from three groups, mostly of simple oxides on GaN. A change of insulator within one group's values was 0.63 eV off, against 1.03 eV for predicting no change, but among the metal oxides alone it was hardly better than predicting no change. Barriers for electrons failed the same check (1.6 eV off, no better than no change), and oxynitrides, the interface's own dipole and the other properties are unchecked.", "properties": {"barrier for holes": {"bar": "missed, with an error in a change of 0.63 eV, where 0.5 was allowed and predicting no change gives 1.03", "least_change_taken_as_resolved": "0.65 eV"}}, "failed": {"barrier for electrons": "an error in a change of 1.63 eV, against a bar of 0.50 and 1.60 for predicting no change"}}, "known_limit": "Against 12 measured cases on GaN and SiC, ten of this method's conduction edges were within about 0.8 eV, as often high as low. MgO's was about 3 eV too low, and that of an oxide of Al and Ti 1.5 eV too high. So a change in the barrier for electrons between insulators was no better than predicting none.", "caveats": ["By our own rule, a cell is partly crystallised if its cations' strongest Bragg peak is over half a perfect crystal's. Glassy ones have 0.15 to 0.4 of it, and some lie between.", "The hybrid's gaps of these glasses can miss those of real films by about 2 eV either way. Silica's is 9.9 eV against a measured 8.9 (Afanas'ev and Stesmans, 2000), and MgO's barriers on GaN are 2.3 eV for holes and 0.1 for electrons, against a measured 1.2 and 2.8 (Supardan and colleagues, 2019)."], "quench_ps": 13.8, "partly_crystallised": false, "gap_ev": {"r2scan": 2.846, "hse06": 3.916, "dielectric_dependent_pbe0": 4.833, "dielectric_dependent_pbe0_with_vibrations": 4.708}, "cations": {"B": {"anions_around": 3.0, "median_bond_angstrom": 1.377}, "Ti": {"anions_around": 5.0, "median_bond_angstrom": 1.908}}, "largest_force_left_ev_angstrom": 0.026, "structure_from_learned_potential": {"lattice_angstrom": [[11.76, 0.0, 0.0], [0.0, 11.76, 0.0], [0.0, 0.0, 11.76]], "sites_fractional": [["B", 0.8624, 0.552, 0.0757], ["O", 0.3947, 0.3885, 0.5085], ["O", 0.4348, 0.8339, 0.4467], ["Ti", 0.6277, 0.5771, 0.9446], ["Ti", 0.0895, 0.5875, 0.3169], ["Ti", 0.201, 0.6556, 0.6584], ["Ti", 0.3355, 0.0731, 0.3599], ["N", 0.7883, 0.5968, 0.9835], ["O", 0.584, 0.7708, 0.6189], ["O", 0.6635, 0.9423, 0.5233], ["O", 0.2718, 0.2458, 0.6515], ["N", 0.9338, 0.4551, 0.0695], ["Ti", 0.7596, 0.9314, 0.3711], ["O", 0.2704, 0.7389, 0.5408], ["Ti", 0.4063, 0.9854, 0.8132], ["O", 0.8579, 0.8259, 0.3163], ["O", 0.8046, 0.122, 0.6569], ["O", 0.3828, 0.1371, 0.5187], ["O", 0.7936, 0.5372, 0.3522], ["O", 0.6667, 0.6449, 0.2442], ["Ti", 0.2614, 0.2398, 0.1982], ["O", 0.9892, 0.2624, 0.0736], ["O", 0.2158, 0.5017, 0.6526], ["O", 0.2083, 0.3758, 0.1139], ["O", 0.7487, 0.0391, 0.2648], ["O", 0.2195, 0.1759, 0.0148], ["Ti", 0.2965, 0.3251, 0.9747], ["O", 0.3578, 0.2302, 0.327], ["B", 0.5038, 0.8931, 0.3723], ["O", 0.7664, 0.7749, 0.5514], ["Ti", 0.5472, 0.8338, 0.9815], ["O", 0.6734, 0.5437, 0.5743], ["O", 0.8632, 0.9937, 0.4681], ["Ti", 0.6781, 0.1746, 0.2388], ["Ti", 0.7312, 0.2538, 0.62], ["Ti", 0.5001, 0.1995, 0.9903], ["Ti", 0.8287, 0.9767, 0.6167], ["B", 0.774, 0.6027, 0.2578], ["B", 0.1012, 0.3432, 0.3586], ["O", 0.2168, 0.9822, 0.3985], ["O", 0.952, 0.7789, 0.8925], ["O", 0.2561, 0.9705, 0.8803], ["O", 0.8597, 0.6759, 0.7332], ["B", 0.1631, 0.8895, 0.3527], ["O", 0.8585, 0.6132, 0.178], ["O", 0.226, 0.8652, 0.0659], ["Ti", 0.7181, 0.6605, 0.6562], ["B", 0.9154, 0.3414, 0.028], ["O", 0.3758, 0.6672, 0.7134], ["O", 0.658, 0.6557, 0.8082], ["O", 0.4527, 0.6201, 0.4766], ["B", 0.9681, 0.8028, 0.3449], ["B", 0.6773, 0.9122, 0.8319], ["O", 0.9611, 0.9039, 0.6731], ["Ti", 0.5515, 0.7359, 0.1968], ["O", 0.229, 0.7993, 0.312], ["N", 0.1267, 0.2565, 0.2759], ["Ti", 0.9976, 0.7729, 0.7376], ["N", 0.0373, 0.44, 0.3143], ["O", 0.4396, 0.5706, 0.8771], ["O", 0.7572, 0.3092, 0.2579], ["O", 0.4221, 0.0587, 0.98], ["Ti", 0.5212, 0.4994, 0.535], ["Ti", 0.0594, 0.3725, 0.1609], ["O", 0.709, 0.8491, 0.9299], ["O", 0.8337, 0.3028, 0.9561], ["O", 0.5845, 0.1855, 0.3608], ["O", 0.6183, 0.1955, 0.8872], ["O", 0.3992, 0.2891, 0.0901], ["Ti", 0.2757, 0.0375, 0.0362], ["B", 0.3332, 0.5683, 0.9372], ["N", 0.5618, 0.6866, 0.0423], ["O", 0.4102, 0.8263, 0.8941], ["O", 0.0482, 0.8886, 0.3427], ["O", 0.0575, 0.679, 0.6235], ["O", 0.1376, 0.6336, 0.1756], ["Ti", 0.2576, 0.8038, 0.9148], ["O", 0.3844, 0.8984, 0.6815], ["B", 0.435, 0.5756, 0.7584], ["B", 0.6659, 0.834, 0.5607], ["O", 0.5836, 0.4034, 0.4173], ["Ti", 0.2505, 0.3757, 0.5691], ["N", 0.2945, 0.6658, 0.0019], ["Ti", 0.8122, 0.72, 0.8861], ["O", 0.4634, 0.9944, 0.3339], ["O", 0.7443, 0.9083, 0.742], ["O", 0.5689, 0.9538, 0.8424], ["O", 0.579, 0.246, 0.5828], ["Ti", 0.3298, 0.6906, 0.3928], ["O", 0.7382, 0.3522, 0.7364], ["O", 0.5272, 0.8792, 0.1215], ["Ti", 0.7409, 0.3972, 0.382], ["O", 0.3948, 0.1067, 0.722], ["O", 0.5979, 0.1765, 0.1123], ["O", 0.9981, 0.6954, 0.3759], ["O", 0.4873, 0.5, 0.692], ["Ti", 0.7032, 0.3209, 0.8834], ["O", 0.1429, 0.3416, 0.4683], ["O", 0.3988, 0.6924, 0.2373], ["B", 0.3488, 0.1617, 0.6308], ["O", 0.2709, 0.4741, 0.9223], ["O", 0.4028, 0.2748, 0.8831], ["Ti", 0.4923, 0.2584, 0.4554], ["O", 0.2872, 0.0714, 0.1956], ["O", 0.615, 0.4241, 0.9596], ["O", 0.165, 0.7497, 0.7926], ["Ti", 0.42, 0.7818, 0.6007], ["O", 0.801, 0.3204, 0.5006], ["O", 0.2329, 0.5757, 0.3874], ["Ti", 0.2561, 0.7255, 0.1444], ["O", 0.6019, 0.8455, 0.3306]]}, "structure_after_r2scan": {"lattice_angstrom": [[11.633, 0.152, -0.257], [0.152, 12.051, -0.093], [-0.257, -0.093, 11.808]], "sites_fractional": [["B", 0.8606, 0.5423, 0.0784], ["O", 0.3962, 0.3928, 0.5058], ["O", 0.4347, 0.8317, 0.4442], ["Ti", 0.6343, 0.5835, 0.9406], ["Ti", 0.0897, 0.5907, 0.2965], ["Ti", 0.2018, 0.6627, 0.6487], ["Ti", 0.3367, 0.0746, 0.3648], ["N", 0.7978, 0.5985, 0.9835], ["O", 0.5851, 0.772, 0.6185], ["O", 0.6637, 0.9361, 0.5261], ["O", 0.2846, 0.2568, 0.6537], ["N", 0.9179, 0.4369, 0.0754], ["Ti", 0.7575, 0.9266, 0.373], ["O", 0.2685, 0.7407, 0.5311], ["Ti", 0.4045, 0.9874, 0.8126], ["O", 0.8579, 0.8233, 0.3191], ["O", 0.8004, 0.1193, 0.6605], ["O", 0.3806, 0.1428, 0.5175], ["O", 0.791, 0.5217, 0.3504], ["O", 0.6711, 0.6442, 0.2457], ["Ti", 0.2616, 0.2328, 0.1946], ["O", 0.9567, 0.2453, 0.1002], ["O", 0.2248, 0.513, 0.6518], ["O", 0.1847, 0.3621, 0.1037], ["O", 0.7466, 0.031, 0.2669], ["O", 0.2172, 0.1721, 0.0228], ["Ti", 0.2914, 0.3361, 0.9829], ["O", 0.3707, 0.2261, 0.324], ["B", 0.5044, 0.891, 0.3767], ["O", 0.7674, 0.7688, 0.5546], ["Ti", 0.5531, 0.837, 0.9829], ["O", 0.675, 0.5443, 0.5748], ["O", 0.8595, 0.9875, 0.4756], ["Ti", 0.6821, 0.1683, 0.241], ["Ti", 0.7292, 0.2508, 0.619], ["Ti", 0.4883, 0.1969, 0.9941], ["Ti", 0.8236, 0.9762, 0.6224], ["B", 0.7758, 0.5916, 0.2604], ["B", 0.1124, 0.3504, 0.3587], ["O", 0.2203, 0.983, 0.3939], ["O", 0.963, 0.7763, 0.8955], ["O", 0.2551, 0.9734, 0.8778], ["O", 0.8628, 0.6769, 0.7379], ["B", 0.1648, 0.8919, 0.3502], ["O", 0.8615, 0.5996, 0.1835], ["O", 0.2259, 0.8687, 0.0609], ["Ti", 0.7184, 0.6602, 0.6569], ["B", 0.8912, 0.3245, 0.0417], ["O", 0.3801, 0.6748, 0.7059], ["O", 0.6607, 0.657, 0.8067], ["O", 0.4533, 0.6195, 0.4722], ["B", 0.9718, 0.8026, 0.346], ["B", 0.6789, 0.9103, 0.8344], ["O", 0.9601, 0.9029, 0.6806], ["Ti", 0.5548, 0.7368, 0.1945], ["O", 0.2302, 0.8056, 0.3035], ["N", 0.1389, 0.2578, 0.2832], ["Ti", 0.9994, 0.7727, 0.7379], ["N", 0.0486, 0.4428, 0.307], ["O", 0.4398, 0.5791, 0.8704], ["O", 0.7607, 0.2994, 0.2598], ["O", 0.4217, 0.0564, 0.9834], ["Ti", 0.522, 0.5009, 0.5329], ["Ti", 0.0444, 0.3564, 0.1649], ["O", 0.7151, 0.8447, 0.9297], ["O", 0.8142, 0.2891, 0.9607], ["O", 0.597, 0.1877, 0.3643], ["O", 0.5972, 0.2038, 0.8889], ["O", 0.396, 0.2967, 0.096], ["Ti", 0.2739, 0.0368, 0.0358], ["B", 0.3409, 0.5788, 0.9374], ["N", 0.567, 0.6915, 0.0389], ["O", 0.4134, 0.8316, 0.8933], ["O", 0.048, 0.8885, 0.3491], ["O", 0.0535, 0.683, 0.619], ["O", 0.1347, 0.6441, 0.1599], ["Ti", 0.26, 0.8104, 0.9106], ["O", 0.3826, 0.899, 0.6812], ["B", 0.4363, 0.5829, 0.7525], ["B", 0.6674, 0.8303, 0.5626], ["O", 0.5806, 0.402, 0.4146], ["Ti", 0.2592, 0.3836, 0.5747], ["N", 0.2983, 0.6767, 0.9952], ["Ti", 0.8233, 0.7199, 0.89], ["O", 0.4673, 0.995, 0.347], ["O", 0.7428, 0.9091, 0.7447], ["O", 0.5708, 0.9551, 0.8487], ["O", 0.5763, 0.2441, 0.5809], ["Ti", 0.3313, 0.6944, 0.3843], ["O", 0.7311, 0.3466, 0.737], ["O", 0.5346, 0.8786, 0.1238], ["Ti", 0.7388, 0.3865, 0.3821], ["O", 0.3941, 0.1038, 0.7196], ["O", 0.5926, 0.1733, 0.1167], ["O", 0.0076, 0.6965, 0.3694], ["O", 0.4876, 0.5052, 0.6884], ["Ti", 0.6869, 0.3214, 0.8795], ["O", 0.1493, 0.3532, 0.4707], ["O", 0.4008, 0.6984, 0.2309], ["B", 0.3535, 0.1663, 0.6301], ["O", 0.2872, 0.482, 0.9406], ["O", 0.3775, 0.2619, 0.8883], ["Ti", 0.4925, 0.2623, 0.446], ["O", 0.2909, 0.071, 0.1971], ["O", 0.6149, 0.4359, 0.9528], ["O", 0.1696, 0.7553, 0.7837], ["Ti", 0.4187, 0.7857, 0.5981], ["O", 0.8008, 0.3161, 0.5048], ["O", 0.2353, 0.5829, 0.3688], ["Ti", 0.2543, 0.7325, 0.1375], ["O", 0.6014, 0.8423, 0.3335]]}, "run_times": ["r²SCAN and HSE06 on the channel's crystal in our DFT code (4 atoms): 11 s on 16 vCPUs (Intel Xeon).", "melt, quench and vibrations of the glass with PET-MAD, 6 runs (111 atoms): 938 to 2,331 s each on 4 vCPUs (AMD EPYC, Intel Xeon).", "r²SCAN relaxation of the glass in our DFT code, 6 runs (111 atoms): 244 to 857 s each on 16 vCPUs (AMD EPYC, Intel Xeon).", "levels of the glass in our DFT code, once with HSE06 and twice with dielectric-dependent PBE0, 6 runs (111 atoms): 307 to 549 s each on 16 vCPUs (AMD EPYC, Intel Xeon).", "melt and quench of the insulator on the channel with PET-MAD, 10 runs (295 atoms): 966 to 1,908 s each on 16 vCPUs (AMD EPYC, Intel Xeon).", "r²SCAN relaxation of the stack in our DFT code, 10 runs (385 atoms): 382 to 1,421 s each on 16 vCPUs (AMD EPYC, Intel Xeon)."]}